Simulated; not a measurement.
{"formula": "Ca4Pd2Ag5", "space_group": "P2/m", "property": "relaxed structure and formation energy", "method": {"name": "r²SCAN", "program": "dft", "known_error": "On alloys and other crystals with few anions or none in our tests, it missed measured formation enthalpies by 0.05 eV per atom and volumes by 1.5% on average. Its competing phases and elements may have used any of our builds. Put on one zero, their energies agreed within 0.13 meV per atom in nine of ten, but about one magnetic run in fifty ended in another state."}, "notes": ["A learned potential took the relaxation's first steps, and DFT finished it. No distortion of lower symmetry was looked for, except any that an order of spins or orbitals brings, so the crystal may be unstable against one.", "The hull is built from a list of measured and predicted phases of these elements, in the same method. Most of those were relaxed by a learned potential and then loosely by DFT, which in a few left the potential's cell as it was.", "In our tests the cohesive energies of 22 transition metals missed by 0.4 eV per atom on average, and a compound carries its elements' errors in proportion.", "The states at the Fermi level are averaged over about 0.1 eV.", "A label such as Ca1 counts that element's sites, in the structure's order.", "The formation energy is relative to fcc Ca, fcc Pd (ferromagnetic in r²SCAN, unlike the real metal; the moments lower that metal by about 10 meV per Pd atom) and fcc Ag.", "Our list of phases has no other structure of this formula, so none was compared."], "structure": {"cell": {"a": 7.217, "b": 4.093, "c": 8.533, "beta": 94.76}, "sites": [["Ca", "2m", 0.269, 0, 0.5842], ["Ca", "2m", 0.2846, 0, 0.1358], ["Pd", "2n", 0.4121, 0.5, 0.3575], ["Ag", "1b", 0, 0.5, 0], ["Ag", "2n", 0.0299, 0.5, 0.3315], ["Ag", "2n", 0.3452, 0.5, 0.8694]], "relaxed_in": "r²SCAN", "before_relaxation": {"source": "a calculated one from the Alexandria database", "space_group": "P2/m", "cell": {"a": 7.358, "b": 3.981, "c": 8.825, "beta": 94.18}, "sites": [["Ca", "2m", 0.2682, 0, 0.5786], ["Ca", "2m", 0.294, 0, 0.1366], ["Pd", "2n", 0.4168, 0.5, 0.359], ["Ag", "1b", 0, 0.5, 0], ["Ag", "2n", 0.0354, 0.5, 0.329], ["Ag", "2n", 0.3395, 0.5, 0.8651]]}}, "values": {"formation_energy_eV_per_atom": -0.378, "energy_above_hull_meV_per_atom": 51, "cohesive_energy_eV_per_atom": 3.19, "band_gap_eV": 0.0, "states_at_fermi_level_per_eV_per_atom": 0.33, "unenhanced_sommerfeld_coefficient_mJ_per_K2_per_mol_of_atoms": 0.77, "density_g_per_cm3": 6.03, "volume_Å3_per_atom": 22.84, "magnetic_order": "none", "dimensions_of_bonding": 3, "is_polar": false, "nearest_neighbours_Å": {"Pd–Pd": 2.65, "Pd–Ag": 2.72, "Ag–Ag": 2.81, "Ca–Pd": 2.89}, "neighbours": {"Ca1": "4 Pd (2 at 3.05 and 2 at 3.09 Å) and 6 Ag (2 at 3.10, 2 at 3.19 and 2 at 3.35 Å)", "Ca2": "2 Pd at 2.89 Å and 8 Ag at 3.06 to 3.37 Å", "Pd": "1 Pd at 2.65 Å, 2 Ag at 2.72 and 2.75 Å and 6 Ca (2 at 2.89, 2 at 3.05 and 2 at 3.09 Å)", "Ag1": "4 Ag (2 at 2.81 and 2 at 2.82 Å) and 4 Ca at 3.06 Å", "Ag2": "1 Pd at 2.75 Å, 3 Ag (1 at 2.82, 1 at 2.94 and 1 at 3.08 Å) and 6 Ca (2 at 3.10, 2 at 3.30 and 2 at 3.35 Å)", "Ag3": "1 Pd at 2.72 Å, 3 Ag (1 at 2.81, 1 at 3.02 and 1 at 3.08 Å) and 6 Ca (2 at 3.12, 2 at 3.19 and 2 at 3.37 Å)"}, "shortest_distances_of_other_pairs_Å": {"Ca–Ca": 3.74}, "lowest_mixture_of_other_formulas": [{"formula": "CaAg2", "space_group": "Imma", "share_of_atoms": 0.545, "formation_energy_eV_per_atom": -0.28, "structure_is_from": "the Materials Project"}, {"formula": "Ca2Pd2Ag", "space_group": "Immm", "share_of_atoms": 0.455, "formation_energy_eV_per_atom": -0.609, "structure_is_from": "the Materials Project"}], "energy_above_that_mixture_meV_per_atom": 51}, "notes_on_the_results": {"notes": ["No lower state came from starting with parallel spins."]}, "run_times": {"relaxation_and_ground_state": ["The learned potential PET-MAD, first guess at the structure, which DFT may not use (11 atoms): 12 s on 4 vCPUs (AMD EPYC).", "r²SCAN single point, 2 runs (11 atoms): 16 s (40 k-points, spin-polarised) and 16 s (140 k-points, light settings) on 4 vCPUs (AMD EPYC).", "r²SCAN single point, 3 runs (11 atoms): from 10 s (140 k-points, spin-polarised, light settings) to 15 s (336 k-points) on 16 vCPUs (AMD EPYC), summing to 35 s.", "r²SCAN relaxation, 2 runs (11 atoms): 14 s (150 k-points, 5 steps) and 21 s (336 k-points, 4 steps) on 16 vCPUs (AMD EPYC).", "r²SCAN single point with band energies (11 atoms, 192 k-points, bands at 258 k-points): 15 s on 16 vCPUs (AMD EPYC).", "Together these used 26 vCPU-minutes."]}}